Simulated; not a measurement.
{"formula": "CsK2Ag3Sb2", "space_group": "R-3m", "property": "effective masses", "method": {"name": "r²SCAN+rVV10 without spin–orbit coupling or phonons, as the bare bands' conductivity masses, averaged over each edge's carriers at 300 K", "program": "The DFT code and BoltzTraP2 26.3.1", "known_error": "In our tests against HSE06 with spin–orbit coupling, r²SCAN's mean masses were 8% off for the electrons of 12 semiconductors and 13% off for the holes of nine, which were mostly too light."}, "notes": ["A carrier's mass is the harmonic mean over directions.", "The distance to the next band is the least at one k-point, among the states within 0.1 eV of the edge.", "Spin–orbit coupling on its heavy atoms can change the masses markedly.", "Spin–orbit coupling splits a degenerate valence top, and can make the holes' density-of-states mass lighter.", "Coordinates of k are in the reciprocal axes of the conventional cell.", "The remaining notes are on the crystal's structure and ground state.", "The gap in r²SCAN+rVV10 is typically 20 to 30% too narrow, by our tests.", "With spin–orbit coupling a gap in r²SCAN+rVV10 is usually too narrow, so it needn't be nearer the real one than the gap without."], "values": {"electron_mass_mₑ": 0.29, "electron_masses_by_direction_mₑ": {"in the ab plane": 0.22, "along c": 0.66}, "electron_density_of_states_mass_mₑ": 0.3, "effective_density_of_conduction_states_at_300_K_per_cm3": 4.2e+18, "conduction_bottom_at": "zone-boundary point k = (0, 0, 1.5)", "distance_to_the_next_conduction_band_eV": 0.81, "hole_mass_mₑ": 0.68, "hole_masses_by_direction_mₑ": {"in the ab plane": 0.8, "along c": 0.53}, "hole_density_of_states_mass_mₑ": 2.6, "effective_density_of_valence_states_at_300_K_per_cm3": 1.1e+20, "valence_top_at": "zone-boundary point k = (0, 0, 1.5)", "distance_to_the_next_valence_band_eV": 0.0}, "structure": {"cell": {"a": 6.194, "c": 22.913}, "sites": [["Cs", "3a", 0, 0, 0], ["K", "6c", 0, 0, 0.4138], ["Ag", "9d", 0.5, 0, 0.5], ["Sb", "6c", 0, 0, 0.2554]], "relaxed_in": "r²SCAN+rVV10", "starting_structure": "a calculated one from the Open Quantum Materials Database"}, "ground_state": {"method": "r²SCAN+rVV10", "program": "dft", "energy_above_hull_meV_per_atom": 0, "magnetic_order": "none"}, "notes_on_the_results": {"notes": ["Two bands meet at the valence top, to within 5 meV."]}, "run_times": {"this_property": ["r²SCAN+rVV10 single point with band energies (8 atoms, 49 k-points, bands at 32 k-points): 17 s on 4 vCPUs (Intel Xeon).", "r²SCAN+rVV10 single point with band energies, 5 runs (8 atoms, 49 k-points): from 7 s (bands at 193 k-points) to 25 s (bands at 320 k-points) on 16 vCPUs, summing to 83 s.", "BoltzTraP2, band interpolation and Boltzmann transport (8 atoms, 4 bands, 712 irreducible k-points): 18 s on 4 vCPUs (AMD EPYC).", "Together these used 24 vCPU-minutes."]}}